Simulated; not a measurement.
{"material": "amorphous Zn₆₂In₃₈ oxide", "family": "amorphous oxide semiconductors", "design": {"base": "In", "second": "Zn", "second_percent": 62, "third": null, "third_percent": 0, "fourth": null, "fourth_percent": 0}, "nominal_atomic_percent": {"In": 17.35, "O": 54.34, "Zn": 28.31}, "method": "One cell of this glass, which learned potentials quenched from the melt and DFT then relaxed. One cell's values scatter about the glass's. Springs kept the hot anions from pairing. So fast a quench leaves more disorder than a real glass has, and the composition may really crystallise or unmix. VASP then calculated the cells in r²SCAN+rVV10 at one k-point, without spin. A cell counts as relaxed if no force is over 0.15 eV/Å. A learned potential proposes how the ions follow a strain or a field, and directions in which it slides are pinned. That can leave one cell's modulus a fifth too high. The moduli are Voigt's averages, an upper bound. Neighbours are counted within 1.32 times the cation's usual distance to its three nearest anions, and their means are over the cations. The mean bond length averages each kind of bond's median. The formation energy is from the elements' crystals and molecules, whose runs had their own cutoff and k-meshes, with no correction. The electrons' responses are plain r²SCAN's. ε∞ is from our DFT code, by perturbation theory on a 3×3×3 mesh, with the cells as VASP had relaxed them. The ions' part of κ is VASP's, with Born charges from a finite field at one k-point. The spectrum is VASP's, of independent electrons on a 3×3×3 mesh, with the empty bands raised by HSE06's shift. Tauc's line is fitted where α is 30,000 to 200,000 per cm, and no gap is given where it ends well below the cells' lowest transitions. The index is at 633 nm, from our DFT code's ε∞, with that spectrum's dispersion.", "check_against_measurements": {"summary": "Against measurements on dense films and bulk glasses of oxides and oxynitrides, this method's mean error, and its root-mean-square error in a change, were: density 1% low and 5% (45 cases); Young's modulus 18% low and 21% (29 cases); index 1% high and 3% (34 cases); dielectric constant κ 3% low and 37% (76 cases); Tauc gap 13% low and 23% (31 cases, and 1 with no value). Over amorphous materials of all sorts, they were 1% high and 2% for 50 bond lengths, and 1% high and 13% for 53 coordination numbers. No formation energy or thermal conductivity was compared. Those cases had ε∞ from VASP's finite field at one k-point, so the index and κ with our DFT code's ε∞ haven't been compared with measurements.", "properties": {"density": {"bar": "met", "least_change_taken_as_resolved": "12%"}, "Young's modulus": {"bar": "missed, with an error in a change of 21% (23% among films), against a bar of 11% and 64% for predicting no change", "least_change_taken_as_resolved": "26%"}, "refractive index": {"bar": "missed, with an error in a change of 4.1% among films, against a bar of 3.5% and 19% for predicting no change", "least_change_taken_as_resolved": "7%"}, "dielectric constant κ": {"bar": "missed, with an error in a change of 37% (45% among films), against a bar of 15% and 90% for predicting no change", "least_change_taken_as_resolved": "57%"}, "mean bond length": {"bar": "missed, with an error in a change of 2.7% among films, against a bar of 2% and 22% for predicting no change", "least_change_taken_as_resolved": "4%"}, "mean coordination number": {"bar": "missed, with an error in a change of 13% (15% among films), against a bar of 10% and 69% for predicting no change", "least_change_taken_as_resolved": "17%"}}}, "atoms_in_the_cell": {"In": 18, "O": 56, "Zn": 29}, "density_g_per_cm3": 5.97, "youngs_modulus_gpa": 85.054, "mean_coordination": 4.596, "mean_bond_length_angstrom": 2.049, "formation_energy_ev_per_atom": -1.61, "static_dielectric_constant": 12.664, "refractive_index": 2.211, "bulk_modulus_gpa": 80.544, "shear_modulus_gpa": 32.12, "electronic_dielectric_constant": 4.435, "hse06_gap_between_levels_at_gamma_ev": 1.991, "failures": [], "structure_from_the_learned_potential": {"cubic_cell_side_angstrom": 11.113, "positions_angstrom": {"In": [[2.122, 9.467, 10.301], [3.136, 8.278, 2.911], [6.118, 4.236, 6.92], [7.354, 0.875, 2.423], [9.494, 10.754, 10.796], [0.916, 5.074, 0.613], [3.595, 4.271, 9.43], [5.52, 10.055, 4.415], [5.061, 6.621, 5.467], [0.518, 2.333, 9.497], [8.573, 4.754, 9.575], [10.894, 0.866, 5.579], [7.105, 4.604, 3.145], [2.714, 9.581, 6.474], [8.989, 2.016, 7.893], [6.584, 1.912, 10.021], [2.586, 0.096, 1.843], [1.557, 2.727, 3.366]], "O": [[10.955, 1.212, 7.707], [3.703, 7.728, 6.761], [7.767, 3.403, 11.029], [5.405, 0.563, 8.828], [5.043, 5.822, 9.965], [4.958, 3.13, 10.582], [3.318, 5.594, 4.674], [4.188, 10.081, 2.599], [9.27, 6.409, 8.483], [3.458, 1.924, 2.512], [5.894, 0.944, 3.893], [0.297, 0.222, 10.188], [5.389, 4.368, 1.957], [2.506, 10.508, 8.371], [1.08, 6.073, 7.116], [9.121, 1.11, 1.324], [7.746, 6.734, 2.969], [6.574, 10.349, 6.34], [6.52, 8.455, 8.707], [7.212, 9.837, 2.979], [1.028, 0.719, 2.977], [7.36, 3.368, 8.347], [1.905, 5.354, 9.971], [9.827, 10.547, 4.289], [3.369, 6.687, 1.683], [9.22, 4.517, 2.357], [4.103, 4.641, 7.449], [6.098, 4.875, 4.897], [8.807, 8.29, 5.971], [8.791, 8.962, 10.109], [3.443, 10.968, 11.051], [6.293, 6.351, 7.167], [0.594, 8.549, 9.155], [10.966, 2.618, 4.553], [5.734, 8.427, 0.635], [10.691, 6.725, 0.54], [9.353, 5.151, 5.535], [7.744, 6.131, 11.05], [0.622, 10.125, 6.274], [1.969, 8.406, 4.638], [8.161, 0.598, 9.292], [10.356, 7.792, 3.488], [2.631, 2.542, 5.134], [8.707, 1.088, 6.088], [10.997, 3.323, 0.131], [10.142, 3.704, 8.513], [1.857, 4.433, 2.304], [1.796, 9.161, 1.361], [5.132, 8.013, 3.944], [3.31, 7.886, 9.619], [3.954, 10.961, 5.572], [7.915, 2.662, 3.615], [9.988, 9.706, 1.472], [5.566, 2.35, 6.161], [2.524, 2.463, 9.194], [6.048, 0.914, 0.795]], "Zn": [[3.659, 5.108, 2.753], [4.901, 7.31, 8.429], [2.085, 6.741, 5.693], [10.422, 0.204, 2.506], [4.206, 7.116, 0.047], [5.171, 0.626, 6.922], [11.109, 8.931, 4.869], [3.504, 0.84, 9.298], [6.869, 10.289, 8.45], [7.866, 7.506, 7.486], [9.566, 3.791, 4.204], [0.128, 8.235, 1.684], [4.736, 2.52, 1.282], [9.334, 3.051, 1.077], [10.136, 7.634, 9.797], [9.018, 6.816, 4.678], [0.472, 10.502, 8.281], [1.762, 6.899, 8.738], [6.143, 4.816, 0.122], [7.182, 7.942, 10.475], [5.146, 10.271, 0.77], [8.945, 9.076, 3.025], [4.204, 1.695, 4.496], [9.008, 6.238, 1.467], [8.4, 10.166, 5.719], [3.104, 4.073, 6.001], [7.145, 1.834, 5.196], [6.401, 7.996, 2.391], [10.42, 5.337, 7.151]]}}, "structure_relaxed_by_dft": {"cubic_cell_side_angstrom": 11.056, "positions_angstrom": {"In": [[2.117, 9.424, 10.229], [3.104, 8.201, 2.883], [6.033, 4.211, 6.867], [7.325, 0.859, 2.434], [9.454, 10.705, 10.743], [0.964, 5.056, 0.57], [3.619, 4.258, 9.366], [5.442, 10.028, 4.392], [4.898, 6.527, 5.462], [0.544, 2.296, 9.446], [8.524, 4.758, 9.512], [10.85, 0.865, 5.535], [7.072, 4.573, 3.14], [2.655, 9.554, 6.449], [8.94, 2.031, 7.844], [6.563, 1.912, 9.981], [2.562, 0.107, 1.886], [1.581, 2.754, 3.419]], "O": [[10.904, 1.224, 7.678], [3.516, 7.649, 6.779], [7.752, 3.395, 10.981], [5.403, 0.525, 8.834], [5.074, 5.783, 9.892], [4.921, 3.096, 10.541], [3.19, 5.62, 4.591], [4.16, 10.007, 2.58], [9.262, 6.366, 8.38], [3.424, 1.939, 2.551], [5.834, 0.975, 3.879], [0.342, 0.163, 10.159], [5.372, 4.335, 1.947], [2.501, 10.484, 8.331], [1.22, 5.69, 6.923], [9.088, 1.098, 1.318], [7.694, 6.695, 2.958], [6.528, 10.25, 6.312], [6.529, 8.399, 8.646], [7.155, 9.788, 2.999], [1.015, 0.72, 3.071], [7.311, 3.379, 8.304], [1.908, 5.342, 9.845], [9.75, 10.497, 4.243], [3.366, 6.629, 1.637], [9.191, 4.502, 2.342], [4.046, 4.681, 7.38], [5.975, 4.805, 4.835], [8.876, 8.26, 5.921], [8.809, 8.932, 9.964], [3.405, 10.948, 11.027], [6.256, 6.342, 7.071], [0.676, 8.426, 8.98], [10.96, 2.688, 4.657], [5.758, 8.399, 0.63], [10.656, 6.677, 0.478], [9.235, 5.094, 5.527], [7.734, 6.114, 10.995], [0.574, 10.07, 6.26], [1.885, 8.443, 4.566], [8.149, 0.61, 9.251], [10.298, 7.695, 3.437], [2.629, 2.664, 5.205], [8.676, 1.074, 6.059], [11.035, 3.248, 0.166], [10.105, 3.691, 8.511], [1.817, 4.437, 2.304], [1.777, 9.119, 1.339], [5.065, 7.965, 3.975], [3.368, 7.884, 9.577], [3.901, 10.927, 5.563], [7.894, 2.641, 3.598], [9.912, 9.624, 1.453], [5.57, 2.289, 6.203], [2.53, 2.478, 9.084], [6.043, 0.909, 0.798]], "Zn": [[3.65, 5.055, 2.747], [4.908, 7.279, 8.378], [1.922, 6.782, 5.531], [10.396, 0.176, 2.474], [4.256, 7.092, 0.04], [5.123, 0.568, 6.937], [10.938, 8.878, 4.877], [3.503, 0.858, 9.273], [6.891, 10.232, 8.43], [7.853, 7.465, 7.408], [9.529, 3.762, 4.169], [0.135, 8.166, 1.664], [4.712, 2.482, 1.304], [9.335, 3.034, 1.063], [10.153, 7.579, 9.69], [8.945, 6.748, 4.637], [0.448, 10.441, 8.237], [1.902, 6.842, 8.55], [6.138, 4.789, 0.139], [7.207, 7.922, 10.415], [5.116, 10.227, 0.747], [8.874, 8.997, 2.998], [4.219, 1.839, 4.604], [8.997, 6.228, 1.469], [8.341, 10.122, 5.676], [2.62, 4.255, 6.181], [7.117, 1.814, 5.177], [6.321, 7.946, 2.418], [10.382, 5.215, 7.101]]}}, "run_times": ["melt and quench on the learned potential PET-MAD-S 1.6, 6 runs (96 to 103 atoms): 2,367 to 6,053 s each on 16 vCPUs (AMD EPYC, Intel Xeon).", "r²SCAN response to a field in our DFT code, 4 runs (103 atoms): 31 to 37 s each on one H100."]}